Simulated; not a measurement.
{"formula": "Mg(NO3)2", "space_group": "Pa-3", "property": "spin–orbit splittings at the band edges", "method": {"name": "r²SCAN with spin–orbit coupling", "program": "dft", "known_error": "In our tests on 11 semiconductors with no atom heavier than tellurium, r²SCAN's split-off energies were typically 5% under the measured ones (in Carrier and Wei, arXiv:cond-mat/0403409), while its gaps are usually too narrow, and its spin splittings have had only one test against measurement (Sakano et al., arXiv:1205.3005)."}, "notes": ["The bands, and so the gap, were made self-consistent with spin–orbit coupling, with no atom moved.", "The crystal has an inversion, which with time reversal keeps every level twofold, so no band's spins are split.", "Coordinates of k are in the reciprocal axes of the conventional cell.", "The remaining notes are on the crystal's structure and ground state.", "The gap in r²SCAN is typically 20 to 30% too narrow, by our tests."], "structure": {"cell": {"a": 7.552}, "sites": [["Mg", "4a", 0, 0, 0], ["N", "8c", 0.3227, 0.3227, 0.3227], ["O", "24d", 0.0617, 0.705, 0.3243]], "relaxed_in": "r²SCAN", "starting_structure": "a calculated one from the Materials Project"}, "values": {"r²SCAN_gap_without_the_coupling_eV": 4.42, "r²SCAN_gap_with_the_coupling_eV": 4.42, "valence_top_at": "near k = (0.5, 0.17, 0)", "conduction_bottom_at": "near k = (0.5, 0.17, 0)", "valence_spin_splitting_meV": 0, "valence_spin_splitting_coefficient_α_eV_Å": 0, "conduction_spin_splitting_meV": 0, "conduction_spin_splitting_coefficient_α_eV_Å": 0}, "ground_state": {"method": "r²SCAN", "program": "dft", "energy_above_hull_meV_per_atom": 0, "magnetic_order": "none"}, "notes_on_the_results": {"notes": ["Without the coupling, neither edge is a threefold level that lies clear of the other bands, so no split-off energy is given.", "The remaining notes are on the crystal's structure and ground state.", "An estimate puts this formula's other structure higher. It rests on a stored DFT result in the DFT code's r²SCAN+rVV10, shifted by a fit to the scale of the DFT code's r²SCAN. Only the shift depends on a structure that a learned potential relaxed."]}, "run_times": {"this_property": ["r²SCAN+SOC single point with band energies (36 atoms, 3×3×3 k-mesh, with a search for the band edges over many further k-points): 12 s on 16 vCPUs (AMD EPYC)."]}}